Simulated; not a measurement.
{"formula": "Ca4Au5Si3", "space_group": "Cm", "property": "relaxed structure and formation energy", "method": {"name": "r²SCAN", "program": "our DFT code", "known_error": "On alloys and other crystals with few anions or none in our tests, it missed measured formation enthalpies by 0.05 eV per atom and volumes by 1.5% on average. Its competing phases and elements may have used any of our builds. Put on one zero, their energies agreed within 0.13 meV per atom in nine of ten, but about one magnetic run in fifty ended in another state."}, "notes": ["A learned potential took the relaxation's first steps, and DFT finished it. No distortion of lower symmetry was looked for, except any that an order of spins or orbitals brings, so the crystal may be unstable against one.", "The values with spin–orbit coupling rest on a further run, with no atom moved. All the others leave it out. In our tests on six compounds, our DFT code and VASP differed by 0.01 eV per atom on average in the coupling's effect on the formation energy.", "The hull is built from a list of measured and predicted phases of these elements, in the same method. Most of those were relaxed by a learned potential and then loosely by DFT, which in a few left the potential's cell as it was.", "In our tests the cohesive energies of 22 transition metals missed by 0.4 eV per atom on average, and a compound carries its elements' errors in proportion.", "The states at the Fermi level are averaged over about 0.1 eV.", "A label such as Ca1 counts that element's sites, in the structure's order.", "The formation energy is relative to fcc Ca, fcc Au and diamond Si.", "Our list of phases has no other structure of this formula, so none was compared."], "structure": {"cell": {"a": 10.54, "b": 4.446, "c": 10.587, "beta": 93.96}, "sites": [["Ca", "2a", 0, 0, 0], ["Ca", "2a", 0.1914, 0, 0.2878], ["Ca", "2a", 0.4895, 0, 0.4986], ["Ca", "2a", 0.6945, 0, 0.7936], ["Au", "2a", 0.1887, 0, 0.5834], ["Au", "2a", 0.4075, 0, 0.7981], ["Au", "2a", 0.4815, 0, 0.1914], ["Au", "2a", 0.7178, 0, 0.075], ["Au", "2a", 0.8924, 0, 0.3181], ["Si", "2a", 0.2965, 0, 0.0045], ["Si", "2a", 0.7911, 0, 0.5259], ["Si", "2a", 0.9725, 0, 0.6949]], "relaxed_in": "r²SCAN", "before_relaxation": {"source": "a guess, made by putting other elements into another crystal's structure, and relaxing or resizing it with learned potentials", "space_group": "Cm", "cell": {"a": 10.562, "b": 4.456, "c": 10.615, "beta": 94.18}, "sites": [["Ca", "2a", 0, 0, 0], ["Ca", "2a", 0.1924, 0, 0.2894], ["Ca", "2a", 0.4944, 0, 0.5016], ["Ca", "2a", 0.6973, 0, 0.795], ["Au", "2a", 0.1942, 0, 0.584], ["Au", "2a", 0.4097, 0, 0.8003], ["Au", "2a", 0.4786, 0, 0.1916], ["Au", "2a", 0.7172, 0, 0.0764], ["Au", "2a", 0.8933, 0, 0.3228], ["Si", "2a", 0.2961, 0, 0.0085], ["Si", "2a", 0.7971, 0, 0.5296], ["Si", "2a", 0.9764, 0, 0.6982]]}}, "values": {"formation_energy_eV_per_atom": -0.759, "energy_above_hull_meV_per_atom": 0, "cohesive_energy_eV_per_atom": 4.05, "band_gap_eV": 0.0, "states_at_fermi_level_per_eV_per_atom": 0.37, "unenhanced_sommerfeld_coefficient_mJ_per_K2_per_mol_of_atoms": 0.88, "density_g_per_cm3": 8.25, "volume_Å3_per_atom": 20.62, "magnetic_order": "none", "formation_energy_with_spin_orbit_eV_per_atom": -0.778, "band_gap_with_spin_orbit_eV": 0.0, "states_at_fermi_level_with_spin_orbit_per_eV_per_atom": 0.36, "dimensions_of_bonding": 3, "is_polar": true, "nearest_neighbours_Å": {"Au–Si": 2.5, "Si–Si": 2.53, "Ca–Au": 2.97, "Ca–Si": 3.06}, "neighbours": {"Ca1": "7 Au at 3.02 to 3.25 Å, 4 Si (2 at 3.09, 1 at 3.12 and 1 at 3.22 Å) and 1 Ca at 3.54 Å", "Ca2": "9 Au at 3.07 to 3.29 Å, 3 Si (1 at 3.27 and 2 at 3.47 Å) and 1 Ca at 3.54 Å", "Ca3": "5 Si (2 at 3.06, 2 at 3.08 and 1 at 3.17 Å), 7 Au at 3.06 to 3.35 Å and 2 Ca at 3.67 and 3.73 Å", "Ca4": "6 Au at 2.97 to 3.16 Å, 6 Si at 3.08 to 3.34 Å and 4 Ca (1 at 3.67, 1 at 3.76 and 2 at 3.81 Å)", "Au1 and Au2": "3 Si at 2.55 to 2.64 Å, 1 Au at 3.12 Å and 6 Ca at 3.03 to 3.35 Å", "Au3": "1 Si at 2.68 Å, 3 Au (2 at 2.79 and 1 at 2.85 Å) and 6 Ca (2 at 3.02, 3 at 3.25 and 1 at 3.29 Å)", "Au4": "2 Si at 2.50 Å (125° apart), 2 Au at 2.85 and 3.06 Å and 6 Ca at 2.97 to 3.25 Å", "Au5": "1 Si at 2.51 Å, 3 Au (2 at 2.79 and 1 at 3.06 Å) and 5 Ca (2 at 3.06, 2 at 3.07 and 1 at 3.19 Å)", "Si1": "4 Au (2 at 2.50, 1 at 2.55 and 1 at 2.68 Å) and 6 Ca at 3.09 to 3.28 Å", "Si2": "3 Au (1 at 2.51 and 2 at 2.56 Å), 1 Si at 2.53 Å and 6 Ca (3 at 3.08, 1 at 3.17 and 2 at 3.47 Å)", "Si3": "1 Si at 2.53 Å, 3 Au (2 at 2.59 and 1 at 2.64 Å) and 6 Ca at 3.06 to 3.34 Å"}, "lowest_mixture_of_other_formulas": [{"formula": "Ca2Au3Si", "space_group": "Cm", "share_of_atoms": 0.5, "formation_energy_eV_per_atom": -0.764, "structure_is_by_analogy": true}, {"formula": "CaAuSi", "space_group": "Imm2", "share_of_atoms": 0.5, "formation_energy_eV_per_atom": -0.744, "structure_is_from": "OQMD"}], "energy_above_that_mixture_meV_per_atom": -5}, "notes_on_the_results": {"notes": ["The relaxed crystal is itself among the listed phases, one built by analogy with a form of Ca₄Au₅Ge₃.", "No lower state came from starting with parallel spins."]}, "run_times": {"relaxation_and_ground_state": ["The learned potential PET-MAD, first guess at the structure, which DFT may not use (12 atoms): 11 s on 4 vCPUs (AMD EPYC).", "Our DFT code, r²SCAN single point, 2 runs (12 atoms): 21 s (144 k-points, light settings) and 38 s (50 k-points, spin-polarised) on 4 vCPUs.", "Our DFT code, r²SCAN single point, 3 runs (12 atoms): from 14 s (144 k-points, spin-polarised, light settings) to 19 s (384 k-points) on 16 vCPUs (AMD EPYC), summing to 50 s.", "Our DFT code, r²SCAN relaxation (12 atoms, 160 k-points, 5 steps): 19 s on 16 vCPUs (AMD EPYC).", "Our DFT code, r²SCAN single point with band energies (12 atoms, 180 k-points, bands at 277 k-points): 35 s on 16 vCPUs (AMD EPYC).", "Our DFT code, r²SCAN single point with density of states (12 atoms, 98 k-points, 784-point k-mesh for the density of states): 26 s on 16 vCPUs (AMD EPYC).", "Our DFT code, r²SCAN+SOC single point with density of states (12 atoms, 98 k-points, 784-point k-mesh for the density of states): 95 s on 16 vCPUs (AMD EPYC).", "Together these used 65 vCPU-minutes."]}}